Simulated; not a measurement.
{"reaction": "[Au(C₅H₇O₂)(H₂O)₃]²⁺ ⇌ [Au(C₅H₇O₂)(OH)(H₂O)₂]⁺ + H⁺", "what": "Loss of a proton from Au(III) with 1 × acetylacetonate, at a net charge of +2", "ligand": {"name": "acetylacetonate", "as_a_neutral_molecule": "C₅H₈O₂", "SMILES_without_its_movable_protons,_and_with_its_donors_numbered": "CC(=[O:1])[CH-:3]C(C)=[O:2]"}, "about": "An equilibrium in water at 25 °C and infinite dilution, of the sort that decides what wet etches, cleans and polishes dissolve and keep in solution. A complex here has one central atom, and is given in its lowest form found, with whatever number of bound waters that has. Ions and ligands are crossed to fill series, so many of these species would really precipitate, polymerise or react further, or form too slowly to be seen, and none of that is considered.", "series": ["Loss of a proton from M(III) with 1 × acetylacetonate, at a net charge of +2", "Loss of a proton from Au(III) with 1 × L, at a net charge of +2", "Loss of a proton from Au(III) with n × acetylacetonate, at a net charge of +3 − n", "Loss of a proton from Au(III) with 1 × acetylacetonate, at a net charge of q"], "method": {"solvent": "There are two models of the water, both inside a continuum. The fuller one gives each solute 12 explicit outer waters, beyond any that are bound to its centre. The other has no outer waters. The continuum has no hydrogen bonds, and hydrates small or highly charged ions too weakly, so without outer waters a reaction that neutralises charge is often too favourable by many powers of ten.", "structures": "The learned potential OrbMol-v2, with a cheap continuum and corrections from DFT, searched the number of bound waters, the donors, the protons' places, the shape and the conformation. The lowest forms were then relaxed in B3LYP-D4 by PySCF, in C-PCM water with SMD's radii, with def2-SVP on H to F, def2-TZVP on heavier atoms (less the main groups' f functions), and diffuse functions on N, chalcogens and halogens. They were ranked by their free energy in ωB97M-V, the main method, less 8 kJ/mol for each bound water, which is our estimate of its gain from outer waters. The lowest was given outer waters, as were any close second and any likely form with one or two more bound waters, which may last only among outer ones. The lowest of those was then taken, by that method and the potential's vibrations, or by DFT's own where those were in doubt. It's used in every method. The model with no outer waters uses the form from which that cluster was begun, which needn't be its own lowest. Except under its clusters, a species is described below as it is with no outer waters.", "outer_waters": "The learned potential searched about 250 arrangements of the outer waters on that form, and B3LYP-D4 relaxed the whole of the likeliest cluster in which the solute keeps its protons and ligands. Its vibrations are from one-sided differences of DFT's forces, less the potential's estimate of their anharmonic error. A solute X has the chemical potential of X(H₂O)₁₂, less that of (H₂O)₁₂ at a twelfth of the liquid's concentration. One minimum so stands for the liquid's many arrangements. Bound waters may come off as it relaxes, which leaves more than 12 outer ones, and those further ones are subtracted at water's own chemical potential. The solute's conformation isn't searched again among the waters, so it may keep an inner hydrogen bond that they would really open. A free ligand, or an ion with only water's ligands, usually has the mean of two or three independent searches. Any CCSD(T) value with outer waters is ωB97M-V's, plus what CCSD(T) changes in the reaction without them, in which each proton is for this counted as H₃O⁺ less H₂O. There is none if a species has another form among the waters.", "free_energies": "All methods share the terms for nuclear motion: a rigid rotor with B3LYP-D4's unscaled harmonic vibrations, from differences of its forces, with Grimme's free-rotor entropy for modes under about 100 cm⁻¹. Small imaginary wavenumbers, which waters' nearly free turns often give, count as real. The terms include the spin's multiplicity and the symmetry number, which for a complex and its clusters is that of its donors on the nearest ideal polyhedron, halved if it's chiral and its ligand isn't. A linear complex has the whole molecule's, if that is larger. Other forms, conformers and orbital degeneracy aren't counted. Solutes are at 1 mol/L, and water is the pure liquid.", "energies": "Final energies are single points by PySCF, in the def2-TZVPD basis with density fitting, in SMD's continuum of water at 25 °C, with SMD18's radii for Br and I and at least 2 Å for each metal. Elements past Kr have def2's scalar-relativistic core potentials, and there is no other relativity, no spin–orbit coupling and no counterpoise correction. The second continuum is C-PCM, with 1.2 times the van der Waals radii (1.32 Å for H, and at least 2.4 Å for metals) and no surface tensions. The values in a vacuum are on the same structures. There most ions with two or more negative charges don't bind their last electrons, which only the basis holds in. CCSD(T) is a composite estimate of its basis limit in a vacuum, with ωB97M-V's solvation energy added: Hartree–Fock in quadruple zeta, MP2's correlation extrapolated from triple and quadruple zeta (both by PySCF), and Psi4's DLPNO-CCSD(T) less its local MP2 in triple zeta, with its normal cut-offs, but for a tight one on pairs and looser ones on triples. The bases are jun-cc-pV(n+d)Z for H, B to F and Al to Cl, cc-pwCVnZ for the d block, and aug-cc-pwCVnZ less its highest diffuse shell for the heavier p block, with core potentials from Cu on. The d block's outer cores and the heavier p block's d shells are correlated, and other cores are frozen. On 14 small reactions of ours, the local approximation was 0.014 eV (0.6% of their mean size) from canonical CCSD(T) on average, and at most 0.04 eV (3%), and bound every complex a little too weakly.", "water": "With outer waters, a water molecule's chemical potential is the step from (H₂O)₁₂ to (H₂O)₁₃, by the means of about 16 searches of each. Without them, it's that of one molecule in the continuum, at 55.34 mol/L.", "protons": "With outer waters, the proton's chemical potential is calculated, as the step from (H₂O)₁₂ to H⁺(H₂O)₁₂. Without them it isn't calculated: its hydration free energy is −1112.5 kJ/mol, which Tissandier and colleagues derived from measurements (as given by Kelly, Cramer and Truhlar, J. Phys. Chem. B 111, 408).", "properties": "Charges, spins and Wiberg's bond orders are of ωB97M-V's orbitals in SMD, in intrinsic atomic orbitals that are built on the free atoms' Hartree–Fock orbitals. The frontier levels are that calculation's too, where the lowest empty one is often a diffuse state, and the dipole is about the centre of mass.", "tests": "Of 464 species that were searched again with twice the starts, 13 came out over 14 kJ/mol lower with outer waters, which is 2.5 powers of ten in a constant, and 13 as much higher. The largest fall was 25 kJ/mol. Of 925 searches of outer waters on ions that had several, 1 ended over 25 kJ/mol above their middle one, or the lower of two. Such a stray is left out, but wouldn't be noticed in a complex with a ligand, which nearly always has only one. In 189 reactions with no outer waters, ωB97M-V/def2-QZVPPD was 2.9 kJ/mol from the main method on average (4.2% of their free energies' mean size). In 189 reactions with no outer waters, ωB97M-V by Psi4 was 0.9 kJ/mol from the main method on average (1.3% of their free energies' mean size).", "runs": "The runs below include those on rival forms, whose warnings needn't apply to the forms that are used."}, "doubts": ["Some of these results are doubtful; see the notes after them."], "results": [{"model": "with 12 outer waters", "equation": "[Au(C₅H₇O₂)(H₂O)₃]²⁺ ⇌ [Au(C₅H₇O₂)(OH)(H₂O)₂]⁺ + H⁺", "known_error": "Against 183 pKa values of complexes and oxoacids that were measured, or follow from measured constants, ωB97M-V's values with 12 outer waters were 1.6 powers of ten off on average (26% of their mean size), with a mean error of −0.3. The other methods' average misses were: PBE0-D3(BJ) 2.2, r²SCAN-D4 2.6, CCSD(T) 2.1 (on 81). Between like-charged cases that differ only in the ion or the ligand, the 1548 changes were off by 55% of their measured mean size, and 90% of the 1221 of a power of ten or more had the right sign. Within one oxidation state, the 563 changes were off by 80% of their measured mean size, and 85% of the 362 of a power of ten or more had the right sign. The check of ωB97M-V, whose marks were 2 powers of ten, 50% and 85%, was missed. For the 27 with this case's charges, the mean error was −0.4, with a standard deviation of 1.6. Too few have this ion or this ligand to give an error for those.", "scatter": "Independent searches of one solute's outer waters scatter by about 6 kJ/mol, which here is a standard deviation of about 1.4 in the value.", "pKa": {"ωB97M-V": -0.9, "PBE0-D3(BJ)": -0.3, "r²SCAN-D4": -0.6, "CCSD(T)": -2.2}, "agreement": "The 4 methods agree in sign, and span 1.9. They share the structures and the model of the water, whose errors aren't in that spread."}, {"model": "with no outer waters", "equation": "[Au(C₅H₇O₂)(H₂O)₃]²⁺ ⇌ [Au(C₅H₇O₂)(OH)(H₂O)₂]⁺ + H⁺", "known_error": "Against 184 pKa values of complexes and oxoacids that were measured, or follow from measured constants, ωB97M-V's values with no outer waters were 3.7 powers of ten off on average (61% of their mean size), with a mean error of −1.6. The other methods' average misses were: PBE0-D3(BJ) 3.7, r²SCAN-D4 3.6, LC-ωPBE-D3(BJ) 3.8, CCSD(T) 4.3 (on 98). Between like-charged cases that differ only in the ion or the ligand, the 1583 changes were off by 91% of their measured mean size, and 87% of the 1256 of a power of ten or more had the right sign. Within one oxidation state, the 564 changes were off by 118% of their measured mean size, and 85% of the 363 of a power of ten or more had the right sign. The check of ωB97M-V, whose marks were 2 powers of ten, 50% and 85%, was missed. For the 27 with this case's charges, the mean error was −3.1, with a standard deviation of 2.6. Too few have this ion or this ligand to give an error for those.", "pKa": {"ωB97M-V": -10.3, "PBE0-D3(BJ)": -7.8, "r²SCAN-D4": -9.2, "LC-ωPBE-D3(BJ)": -7.4, "CCSD(T)": -9.9}, "agreement": "The 5 methods agree in sign, and span 2.9, or 28% of ωB97M-V's value. They share the structures and the model of the water, whose errors aren't in that spread.", "in_another_continuum": {"ωB97M-V in C-PCM": -16.5}}], "free_energy's_parts_kJ_per_mol": {"ωB97M-V energy in a vacuum": 536.9, "ωB97M-V SMD solvation": 575.2, "the protons' cited hydration": -1112.5, "B3LYP-D4 nuclear motion, with spin and symmetry": -58.3, "total with no outer waters": -58.8, "ωB97M-V change to the model with outer waters": 53.7, "total with 12 outer waters": -5.1}, "species": [{"species": "[Au(C₅H₇O₂)(H₂O)₃]²⁺", "spin": "singlet", "spins_tried": ["singlet"], "coordination_number": 4, "shape": "square planar", "opposite_each_other": ["C of C₅H₇O₂ and H₂O", "H₂O and H₂O"], "bonds_to_the_centre": [{"donor": "C of C₅H₇O₂", "B3LYP-D4_lengths_Å": [2.083], "ωB97M-V_bond_orders": [0.68]}, {"donor": "H₂O", "B3LYP-D4_lengths_Å": [2.017, 2.038, 2.172], "ωB97M-V_bond_orders": [0.38, 0.35, 0.18]}], "ωB97M-V_charges_e": {"Au": 1.36, "C₅H₇O₂": 0.06, "H₂O, on average": 0.19}, "most_positive_proton": {"on": "O", "ωB97M-V_charge_e": 0.466, "B3LYP-D4_bond_length_Å": 0.978}, "ωB97M-V_levels_eV": {"highest filled": -10.764, "lowest empty": -1.977}, "ωB97M-V_dipole_D": 7.21, "ωB97M-V_SMD_solvation_energy_kJ_per_mol": -906.6, "CCSD_T1_diagnostic": 0.015, "B3LYP-D4_zero_point_energy_kJ_per_mol": 495.5, "symmetry_number": 2, "searched": {"relaxations by the learned potential": 220, "constitutions ranked by DFT": 15, "forms that DFT began to relax": 5}, "B3LYP-D4_harmonic_wavenumbers_cm⁻¹": "122i 55 69 85 98 130 134 154 165 174 190 221 228 275 321 366 391 422 474 495 502 520 540 577 600 624 705 735 805 850 915 932 962 986 1015 1041 1049 1110 1152 1196 1218 1329 1346 1352 1385 1408 1420 1429 1580 1585 1595 1705 1730 2617 3030 3036 3108 3113 3115 3170 3173 3175 3686 3690 3695 3769", "B3LYP-D4_atoms_Å": "Au 0.000 0.000 0.000; C 3.020 2.267 1.048; C 2.006 1.322 1.592; O 2.297 0.338 2.263; C 0.519 1.559 1.281; C 0.152 2.971 0.857; C -0.058 3.930 1.979; O 0.028 3.307 -0.318; H 2.851 3.274 1.465; H 4.034 1.926 1.291; H 2.885 2.347 -0.043; H -0.062 1.296 2.178; H -0.058 4.962 1.607; H -1.040 3.692 2.426; H 0.694 3.790 2.771; O 0.298 -1.256 1.577; O -0.529 -1.697 -1.248; O -0.125 1.186 -1.627; H 1.044 -0.870 2.125; H -0.486 -1.326 2.159; H -1.281 -1.508 -1.840; H -0.789 -2.478 -0.725; H -0.060 2.151 -1.271; H -0.994 1.087 -2.064", "its_clusters_with_outer_waters": [{"hydrogen_bonds_given_to_the_outer_waters": 5, "hydrogen_bonds_taken_from_them": 1, "ωB97M-V_charge_on_them_e": 0.59, "B3LYP-D4_bonds_to_the_centre_Å": {"C of C₅H₇O₂": [2.089], "H₂O": [2.006, 2.02, 2.114]}, "ωB97M-V_chemical_potential_less_that_with_no_outer_waters_kJ_per_mol": -61.3}], "the_first_cluster's_B3LYP-D4_atoms_Å": "Au 0.000 0.000 0.000; C 2.828 2.268 -0.656; C 2.412 1.489 0.553; O 3.211 0.807 1.185; C 0.963 1.541 1.031; C 0.268 2.883 0.878; C 0.086 3.660 2.139; O -0.097 3.310 -0.215; H 2.761 3.344 -0.424; H 3.858 2.014 -0.931; H 2.143 2.080 -1.495; H 0.944 1.232 2.079; H -0.354 4.644 1.936; H -0.561 3.078 2.817; H 1.059 3.763 2.649; O 0.264 -1.215 1.575; O -0.893 -1.578 -1.086; O -0.295 1.153 -1.632; H 0.295 -0.741 2.495; H -0.541 -1.844 1.688; H -1.899 -1.542 -0.966; H -0.560 -2.484 -0.814; H -0.226 2.103 -1.316; H -1.267 1.012 -1.978; O 2.290 -3.145 3.760; H 2.594 -2.212 3.675; H 2.362 -3.515 2.867; O -3.454 -1.243 -0.823; H -3.553 -0.971 0.126; H -3.893 -2.128 -0.906; O 0.030 -3.984 -0.490; H 0.735 -3.951 0.176; H 0.427 -4.419 -1.290; O -2.328 -4.742 0.616; H -2.346 -5.656 0.939; H -1.459 -4.630 0.155; O -0.301 -2.900 4.580; H 0.636 -3.100 4.321; H -0.467 -3.383 5.404; O 2.993 -0.443 3.658; H 3.066 0.000 2.780; H 3.745 -0.127 4.181; O 0.998 -5.165 -2.725; H 1.276 -4.516 -3.392; H 1.783 -5.717 -2.580; O -4.437 -3.779 -0.880; H -4.441 -4.200 -1.753; H -3.698 -4.211 -0.388; O -3.434 -0.561 1.805; H -4.269 -0.651 2.288; H -2.878 -1.321 2.101; O -1.724 -2.656 2.271; H -1.970 -3.480 1.785; H -1.346 -2.912 3.146; O 0.290 -0.249 3.937; H 1.266 -0.227 4.075; H -0.009 -1.073 4.384; O -2.687 0.833 -2.428; H -2.735 0.589 -3.366; H -3.074 0.070 -1.932"}, {"species": "[Au(C₅H₇O₂)(OH)(H₂O)₂]⁺", "spin": "singlet", "spins_tried": ["singlet"], "coordination_number": 4, "shape": "square planar", "opposite_each_other": ["C of C₅H₇O₂ and H₂O", "H₂O and OH"], "bonds_to_the_centre": [{"donor": "C of C₅H₇O₂", "B3LYP-D4_lengths_Å": [2.071], "ωB97M-V_bond_orders": [0.65]}, {"donor": "OH", "B3LYP-D4_lengths_Å": [1.959], "ωB97M-V_bond_orders": [0.53]}, {"donor": "H₂O", "B3LYP-D4_lengths_Å": [2.073, 2.184], "ωB97M-V_bond_orders": [0.28, 0.17]}], "ωB97M-V_charges_e": {"Au": 1.33, "C₅H₇O₂": -0.14, "OH": -0.49, "H₂O, on average": 0.15}, "most_positive_proton": {"on": "O", "ωB97M-V_charge_e": 0.45, "B3LYP-D4_bond_length_Å": 0.975}, "ωB97M-V_levels_eV": {"highest filled": -10.208, "lowest empty": -1.244}, "ωB97M-V_dipole_D": 7.95, "ωB97M-V_SMD_solvation_energy_kJ_per_mol": -331.4, "CCSD_T1_diagnostic": 0.0154, "B3LYP-D4_zero_point_energy_kJ_per_mol": 460.6, "symmetry_number": 1, "searched": {"relaxations by the learned potential": 220, "constitutions ranked by DFT": 16, "forms that DFT began to relax": 8}, "B3LYP-D4_harmonic_wavenumbers_cm⁻¹": "44 54 65 70 83 93 122 128 133 148 159 189 214 217 272 300 348 359 449 484 511 521 563 585 594 647 710 733 810 843 901 968 981 1010 1023 1044 1057 1143 1166 1227 1324 1352 1364 1397 1399 1411 1418 1574 1594 1708 1749 2982 3031 3035 3108 3118 3153 3169 3169 3704 3727 3768 3778", "B3LYP-D4_atoms_Å": "Au 0.000 0.000 0.000; C -1.214 -3.415 0.354; C -0.188 -2.822 -0.562; O 0.902 -3.330 -0.766; C -0.596 -1.524 -1.270; C 0.005 -1.405 -2.657; C -0.921 -1.692 -3.791; O 1.193 -1.141 -2.831; H -2.037 -3.810 -0.267; H -0.779 -4.227 0.951; H -1.648 -2.638 1.001; H -1.688 -1.451 -1.314; H -1.717 -0.927 -3.794; H -0.383 -1.691 -4.748; H -1.419 -2.661 -3.622; O -1.835 0.233 0.645; O 1.981 -0.245 -0.559; O 0.607 1.572 1.389; H -2.443 0.219 -0.113; H 1.932 -0.604 -1.503; H 2.447 0.611 -0.597; H 1.315 2.139 1.033; H -0.136 2.170 1.593", "its_clusters_with_outer_waters": [{"hydrogen_bonds_given_to_the_outer_waters": 6, "hydrogen_bonds_taken_from_them": 3, "ωB97M-V_charge_on_them_e": 0.29, "B3LYP-D4_bonds_to_the_centre_Å": {"C of C₅H₇O₂": [2.084], "OH": [1.969], "H₂O": [2.057, 2.144]}, "ωB97M-V_chemical_potential_less_that_with_no_outer_waters_kJ_per_mol": -14.7}], "the_first_cluster's_B3LYP-D4_atoms_Å": "Au 0.000 0.000 0.000; C 0.134 -3.251 -1.139; C -0.202 -2.096 -2.040; O 0.219 -2.029 -3.189; C -1.093 -1.028 -1.446; C -1.703 -0.006 -2.383; C -3.166 0.260 -2.195; O -1.056 0.569 -3.253; H 0.316 -4.156 -1.733; H 1.061 -3.002 -0.598; H -0.653 -3.420 -0.394; H -1.878 -1.519 -0.861; H -3.350 0.555 -1.149; H -3.514 1.040 -2.883; H -3.726 -0.676 -2.359; O -1.603 0.202 1.125; O 1.734 -0.263 -1.075; O 1.109 1.160 1.421; H -2.323 -0.409 0.837; H 1.766 0.257 -1.951; H 2.529 -0.024 -0.505; H 2.068 0.898 1.361; H 0.840 1.079 2.390; O 3.420 -2.498 1.162; H 3.595 -2.786 0.227; H 4.099 -2.939 1.695; O 1.631 0.900 -3.359; H 1.777 1.858 -3.342; H 0.651 0.783 -3.423; O -0.660 -5.115 1.770; H -0.690 -5.418 0.849; H -0.560 -5.924 2.297; O -3.581 -1.709 0.659; H -4.479 -1.418 0.880; H -3.329 -2.350 1.372; O 1.033 -2.983 2.523; H 1.821 -2.839 1.954; H 0.554 -3.755 2.156; O 3.501 0.184 0.783; H 4.399 0.589 0.699; H 3.612 -0.766 1.036; O 4.082 -3.169 -1.382; H 3.495 -3.270 -2.173; H 4.758 -2.530 -1.654; O -0.905 -1.270 3.350; H -1.187 -0.748 2.558; H -0.153 -1.828 3.024; O 2.522 -3.533 -3.613; H 1.681 -3.025 -3.548; H 2.965 -3.187 -4.402; O 0.444 0.992 3.967; H -0.032 0.122 3.942; H 1.228 0.844 4.519; O -2.679 -3.340 2.667; H -2.101 -2.637 3.043; H -2.045 -4.004 2.321; O 5.984 1.299 0.557; H 6.138 2.003 1.207; H 6.137 1.724 -0.302"}], "notes_on_the_results": {"doubts": ["[Au(C₅H₇O₂)(H₂O)₃]²⁺: It has an imaginary wavenumber of 122i cm⁻¹, which was counted as real, so it may not be a minimum."]}, "run_times": ["a search by a learned potential (OrbMol-v2, with a cheap continuum), with single points and forces by B3LYP-D4 in C-PCM water in PySCF, 2 runs (24 to 26 atoms): 390 to 400 s each on 16 vCPUs (AMD EPYC).", "relaxation of the likeliest forms by B3LYP-D4 in C-PCM water, in PySCF, 3 runs (23 to 24 atoms): 337 to 726 s each on 8 vCPUs (AMD EPYC).", "a search by a learned potential (OrbMol-v2, with a cheap continuum), with single points by B3LYP-D4 in C-PCM water in PySCF (3 atoms): 18 s on 8 vCPUs (AMD EPYC).", "relaxation of the likeliest forms by B3LYP-D4 in C-PCM water, in PySCF (3 atoms): 17 s on 4 vCPUs (AMD EPYC).", "vibrations by B3LYP-D4 in C-PCM water, in PySCF (3 atoms): 5 s on 4 vCPUs (AMD EPYC).", "def2-TZVPD single points in PySCF, in four functionals in SMD water, and in ωB97M-V also in C-PCM and a vacuum, 8 runs (3 to 24 atoms): 11 to 1,223 s each on 4 vCPUs (AMD EPYC, Intel Xeon).", "vibrations by B3LYP-D4 in C-PCM water, in PySCF, 2 runs (23 to 24 atoms): 583 to 746 s each on 16 vCPUs (AMD EPYC).", "a search of outer waters by a learned potential (OrbMol-v2, with a cheap continuum), 2 runs (59 to 60 atoms): 741 to 1,413 s each on 32 vCPUs (AMD EPYC, Intel Xeon).", "relaxation with outer waters by B3LYP-D4 in C-PCM water, in PySCF, 2 runs (59 to 60 atoms): 654 to 2,048 s each on 16 vCPUs (AMD EPYC).", "vibrations with outer waters by B3LYP-D4 in C-PCM water, in PySCF, 6 runs (59 to 60 atoms): 2,043 to 3,483 s each on 32 vCPUs (AMD EPYC, Intel Xeon).", "def2-TZVPD single points in PySCF, in three functionals in SMD water, 2 runs (59 to 60 atoms): 1,301 to 2,072 s each on 32 vCPUs (AMD EPYC)."]}